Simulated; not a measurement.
{"formula": "Sc8Zr", "space_group": "Fmm2", "property": "Bader charges", "method": {"name": "r²SCAN, with Bader's analysis of the density", "program": "our DFT code", "known_error": "In our tests on over 100 crystals, our DFT code's and VASP's mean charges of an element differed by 0.01 e in the median, and by about 0.3 e at most, in perchlorates, where our DFT code's match a calculation with all the electrons."}, "notes": ["Sites are numbered by element in the order of the structure's list, and are given only where an element's atoms differ by 0.05 e or more.", "A Bader charge is not an oxidation state: in a salt it's usually smaller, and in an alloy it also counts how the atoms share the space.", "Our own script averages the atoms' charges, and gives any maximum of the density on a bond between two like atoms of a non-metal or metalloid to those atoms.", "Electrons between the atoms, as in an electride, count as an atom's unless the density has a maximum there.", "The remaining notes are on the crystal's structure and ground state.", "r²SCAN can give a metal moments that are too large, or that the real one lacks, and can choose the wrong order."], "caution": "The crystal's structure or ground state is in some doubt; see the notes after the results.", "values": {"mean_charges_e": {"Sc": 0.4, "Zr": -2.91}, "charges_of_unlike_sites_e": {"Sc1": 0.62, "Sc2": 0.5, "Sc3": 0.46, "Sc4": 0.16, "Sc5": 0.43}, "mean_basin_volumes_Å3": {"Sc": 21.5, "Zr": 48.9}, "electrons_outside_the_atoms_per_formula_unit": 0.29}, "structure": {"cell": {"a": 4.766, "b": 14.299, "c": 13.095}, "sites": [["Sc", "4a", 0, 0, 0], ["Sc", "4a", 0, 0, 0.3298], ["Sc", "8c", 0, 0.1632, 0.1623], ["Sc", "8c", 0, 0.1649, 0.8303], ["Sc", "8c", 0, 0.166, 0.5014], ["Zr", "4a", 0, 0, 0.663]], "relaxed_in": "r²SCAN", "starting_structure": "a calculated one from the Alexandria database"}, "ground_state": {"method": "r²SCAN", "program": "our DFT code", "energy_above_hull_meV_per_atom": 69, "magnetic_order": "ferromagnetic"}, "notes_on_the_results": {"notes": ["The density has maxima away from the nuclei, whose 0.29 electrons per formula unit belong to no atom.", "The remaining notes are on the crystal's structure and ground state.", "The crystal's structure is within 0.1 Å of space group Fmmm.", "The crystal's relaxation began in space group I4/mmm with 9 atoms in the primitive cell, and didn't keep that symmetry.", "Another structure of this formula, one from our own calculations in space group Cm, lies 62 meV per atom below the crystal."]}, "run_times": {"this_property": ["Our DFT code, r²SCAN single point with Bader charges, 2 runs (9 atoms, 375 k-points, spin-polarised): 54 s to 3.7 min each on 16 vCPUs (AMD EPYC)."]}}